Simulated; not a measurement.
{"formula": "LiAlP2S6", "space_group": "C2/c", "property": "band gap", "method": {"name": "HSE06, without phonons or spin–orbit coupling, but for the values that name the coupling", "program": "dft", "known_error": "In our tests on 150 semiconductors to which it gave 1 to 4 eV, HSE06 missed the measured gap by 0.3 eV on average, and was up to about 1 eV too narrow in ionic ones."}, "notes": ["HSE06's band edges were sought on its k-mesh, at points where the ground state's bands lie at or near their edges, and where its own levels pointed to a narrower gap. So a place that symmetry doesn't fix is usually taken from those bands, and is only rough.", "Coordinates of k are in the reciprocal axes of the conventional cell.", "The remaining notes are on the crystal's structure and ground state.", "A real form can lie above another if it is made at high pressure or temperature. DFT can also misrank two forms, as r²SCAN puts rutile above anatase, and hcp Co above bcc."], "caution": "The crystal's structure or ground state is in some doubt; see the notes after the results.", "values": {"band_gap_eV": 3.68, "gap_type": "indirect", "valence_top_at": "zone-boundary point k = (0.5, 0.5, 0)", "conduction_bottom_at": "near k = (0.22, 1, 0.37)", "least_direct_gap_eV": 3.85, "least_direct_gap_at": "near k = (0.63, 0, −0.15)", "band_gap_with_spin_orbit_eV": 3.68}, "structure": {"cell": {"a": 6.762, "b": 10.319, "c": 11.771, "beta": 94.5}, "sites": [["Li", "4e", 0, 0.1514, 0.25], ["Al", "4e", 0, 0.5162, 0.25], ["P", "8f", 0.1501, 0.1625, 0.7194], ["S", "8f", 0.1509, 0.3304, 0.6283], ["S", "8f", 0.1562, 0.3456, 0.14], ["S", "8f", 0.1946, 0.0036, 0.624]], "relaxed_in": "r²SCAN+rVV10", "starting_structure": "a calculated one from the Materials Project"}, "ground_state": {"method": "r²SCAN+rVV10", "program": "dft", "energy_above_hull_meV_per_atom": 7, "band_gap_eV": 3.04, "magnetic_order": "none"}, "notes_on_the_results": {"notes": ["Spin–orbit coupling doesn't change the gap in r²SCAN on this structure, and so is taken not to change HSE06's.", "The remaining notes are on the crystal's structure and ground state.", "The crystal lies 7 meV per atom above another structure of this formula, one from our own calculations in space group C2."]}, "run_times": {"this_property": ["HSE06 single point with band energies (20 atoms, 18 k-points, bands at 6 k-points): 24 s on 16 vCPUs (AMD EPYC).", "r²SCAN single point (20 atoms, 24 k-points): 6 s on 4 vCPUs (AMD EPYC).", "r²SCAN single point (20 atoms, 108 k-points): 8 s on 16 vCPUs (AMD EPYC).", "r²SCAN single point with band energies, 3 runs (20 atoms, 24 k-points): from 7 s (bands at 51 k-points) to 13 s (bands at 82 k-points) on 16 vCPUs (AMD EPYC), summing to 27 s.", "r²SCAN+SOC single point with band energies (20 atoms, 24 k-points, with a search for the band edges over many further k-points): 14 s on 16 vCPUs (AMD EPYC).", "Together these used 20 vCPU-minutes.", "Of these, the runs added for a study of the band edges with spin–orbit coupling (methods run: r²SCAN, r²SCAN+SOC) used 13 vCPU-minutes.", "A calculation may also rest on runs that weren't added for it."]}}